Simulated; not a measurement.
{"formula": "RbHTeOF4", "space_group": "C2/c", "property": "Bader charges", "method": {"name": "r²SCAN, with Bader's analysis of the density", "program": "our DFT code", "known_error": "In our tests on over 100 crystals, our DFT code's and VASP's mean charges of an element differed by 0.01 e in the median, and by about 0.3 e at most, in perchlorates, where our DFT code's match a calculation with all the electrons."}, "notes": ["A Bader charge is not an oxidation state: in a salt it's usually smaller, and in an alloy it also counts how the atoms share the space.", "Our own script averages the atoms' charges, and gives any maximum of the density on a bond between two like atoms of a non-metal or metalloid to those atoms.", "The values leave out spin–orbit coupling.", "The remaining notes are on the crystal's structure and ground state.", "The gap of a halide in r²SCAN is typically 25 to 35% too narrow, by our tests."], "structure": {"cell": {"a": 15.815, "b": 4.864, "c": 13.723, "beta": 93.59}, "sites": [["Rb", "8f", 0.1499, 0.1062, 0.3694], ["H", "8f", 0.1814, 0.1399, 0.1274], ["Te", "8f", 0.0876, 0.4673, 0.6227], ["O", "8f", 0.1872, 0.3241, 0.1565], ["F", "8f", 0.0287, 0.1812, 0.1468], ["F", "8f", 0.1008, 0.3785, 0.7657], ["F", "8f", 0.1006, 0.3921, 0.9862], ["F", "8f", 0.1786, 0.1822, 0.5896]], "relaxed_in": "r²SCAN", "starting_structure": "a calculated one from the Materials Project"}, "values": {"mean_charges_e": {"Rb": 0.93, "H": 0.65, "Te": 2.68, "O": -1.22, "F": -0.76}, "mean_basin_volumes_Å3": {"Rb": 26.4, "H": 1.5, "Te": 16.5, "O": 17.4, "F": 16.6}}, "ground_state": {"method": "r²SCAN", "program": "our DFT code", "energy_above_hull_meV_per_atom": 0, "magnetic_order": "none"}, "notes_on_the_results": {"notes": ["The basins leave out 3% of the cell, where the density is under 0.001 electrons per bohr³.", "The remaining notes are on the crystal's structure and ground state.", "The crystal's relaxation began in space group Cc with 32 atoms in the primitive cell, and ended within 0.03 Å of the higher symmetry of space group C2/c."]}, "run_times": {"this_property": ["Our DFT code, r²SCAN single point with Bader charges (32 atoms, 80 k-points): 25 s on 16 vCPUs (AMD EPYC)."]}}